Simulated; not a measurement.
{"formula": "Sr3P2S8", "space_group": "R-3c", "property": "relaxed structure and formation energy", "method": {"name": "r²SCAN+rVV10", "program": "dft", "known_error": "On compounds with a large volume per atom in our tests, it missed measured formation enthalpies by 0.06 eV per atom and volumes by 1.7% on average. Its competing phases and elements may have used any of our builds. Put on one zero, their energies agreed within 0.13 meV per atom in nine of ten, but about one magnetic run in fifty ended in another state."}, "notes": ["A learned potential took the relaxation's first steps, and DFT finished it. No distortion of lower symmetry was looked for, except any that an order of spins or orbitals brings, so the crystal may be unstable against one.", "The hull is built from a list of measured and predicted phases of these elements, in the same method. Most of those were relaxed by a learned potential and then loosely by DFT, which in a few left the potential's cell as it was.", "A label such as S1 counts that element's sites, in the structure's order.", "The gap in r²SCAN+rVV10 is typically 20 to 30% too narrow, by our tests."], "structure": {"cell": {"a": 9.213, "c": 27.458}, "sites": [["Sr", "18e", 0.3184, 0, 0.25], ["P", "12c", 0, 0, 0.1588], ["S", "12c", 0, 0, 0.0833], ["S", "36f", 0.0357, 0.2253, 0.683]], "relaxed_in": "r²SCAN+rVV10", "before_relaxation": {"source": "a guess, made by putting other elements into another crystal's structure, and relaxing or resizing it with learned potentials", "space_group": "R-3c", "cell": {"a": 9.342, "c": 27.682}, "sites": [["Sr", "18e", 0.3127, 0, 0.25], ["P", "12c", 0, 0, 0.1579], ["S", "12c", 0, 0, 0.0833], ["S", "36f", 0.0345, 0.2222, 0.6824]]}}, "values": {"formation_energy_eV_per_atom": -1.433, "energy_above_hull_meV_per_atom": 0, "cohesive_energy_eV_per_atom": 4.32, "band_gap_eV": 3.14, "gap_is_direct": false, "least_direct_gap_eV": 3.15, "density_g_per_cm3": 2.87, "volume_Å3_per_atom": 25.88, "magnetic_order": "none", "dimensions_of_bonding": 3, "is_polar": false, "nearest_neighbours_Å": {"P–S": 2.04, "Sr–S": 2.94}, "neighbours": {"Sr": "8 S at 2.94 to 3.40 Å", "P": "4 S (3 at 2.04 and 1 at 2.07 Å)", "S1": "1 P at 2.07 Å and 3 Sr at 3.14 Å", "S2": "1 P at 2.04 Å and 3 Sr (1 at 2.94, 1 at 3.03 and 1 at 3.40 Å)"}, "shortest_distances_of_other_pairs_Å": {"Sr–P": 3.76}, "lowest_mixture_of_other_formulas": [{"formula": "Sr2P2S6", "space_group": "P2_1/c", "share_of_atoms": 0.769, "formation_energy_eV_per_atom": -1.341, "structure_is_from": "the Materials Project"}, {"formula": "SrS", "space_group": "Fm-3m", "share_of_atoms": 0.154, "formation_energy_eV_per_atom": -2.489, "structure_is_from": "the Materials Project"}, {"formula": "S", "share_of_atoms": 0.077}], "energy_above_that_mixture_meV_per_atom": -18}, "notes_on_the_results": {"notes": ["Through its 8 S, Sr shares edges with 4 Sr and 4 P, and corners with 8 Sr. Through its 4 S, P shares edges with 6 Sr.", "The formation energy is relative to fcc Sr (ferromagnetic in r²SCAN+rVV10, unlike the real metal; the moments lower that metal by about 8 meV per Sr atom), black P (measured enthalpies usually start from red P or else from white P, which lies higher) and orthorhombic S₈.", "An estimate puts this formula's other structure higher. It rests on a stored DFT result in the DFT code's r²SCAN, shifted by a fit to the scale of the DFT code's r²SCAN+rVV10. Only the shift depends on a structure that a learned potential relaxed. The nearest is in space group P-3m1, and is estimated to lie about 45 meV per atom higher.", "The relaxed crystal is itself among the listed phases, one built by analogy with a form of Eu₃As₂S₈.", "No moments survive from a start with parallel spins.", "The band gap is indirect, from a point near k = (0.41, 0, 0.15) to a point near k = (0.5, 0, 0). At their nearest, the two edges' k-points lie 0.08 Å⁻¹ apart. The least direct gap lies at a point near k = (0.44, 0, 0.11). Here k is in the reciprocal axes of the conventional cell."]}, "run_times": {"relaxation_and_ground_state": ["The learned potential PET-MAD, first guess at the structure, which DFT may not use (26 atoms): 15 s on 4 vCPUs (AMD EPYC).", "r²SCAN+rVV10 single point (26 atoms, 16 k-points, spin-polarised): 20 s on 4 vCPUs (AMD EPYC).", "r²SCAN+rVV10 single point (26 atoms, 4×4×4 k-mesh): 9 s on 16 vCPUs (AMD EPYC).", "r²SCAN+rVV10 relaxation (26 atoms, 16 k-points, 7 steps): 12 s on 16 vCPUs (AMD EPYC).", "r²SCAN+rVV10 single point with band energies, 2 runs (26 atoms, 16 k-points): 10 s (bands at 23 k-points) and 11 s (bands at 27 k-points) on 16 vCPUs (AMD EPYC).", "Together these used 14 vCPU-minutes."]}}